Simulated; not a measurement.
{"formula": "Ag2BeSnSe4", "space_group": "I-42m", "property": "point defect", "of": {"defect": "Sr on Ag's site"}, "method": {"name": "r²SCAN+rVV10 supercell at one k-point, searched from several starting structures in PBEsol, corrected for its size, and set against HSE06's band edges", "program": "VASP 6.6.1, with our DFT code for the band edges and the permittivity, and pydefect 0.10.1 for the correction"}, "notes": ["Only the nearest neighbours are listed, so longer bonds may be left out.", "The remaining notes are on the crystal's structure and ground state.", "The ground state's two gaps alone don't show whether spin–orbit coupling has inverted the bands.", "r²SCAN+rVV10 puts Cu's and Ag's filled d levels too high, so such a compound's gap is typically 0.6 to 1.1 eV too narrow, and can close."], "caution": "Some of these results are doubtful; see the notes after them.", "structure": {"cell": {"a": 5.52, "c": 12.643}, "sites": [["Ag", "4d", 0, 0.5, 0.25], ["Be", "2a", 0, 0, 0], ["Sn", "2b", 0, 0, 0.5], ["Se", "8i", 0.2254, 0.2254, 0.1116]], "relaxed_in": "r²SCAN+rVV10", "starting_structure": "a calculated one, made by putting other elements into a structure from the Materials Project or the Crystallography Open Database and relaxing it with the learned potential PET-OMat"}, "values": {"host_band_gap_eV": 0.72, "stable_charges": [1, 0], "further_charges_may_be_stable": true, "transition_levels": [{"charges": "+1/0", "above_valence_band_eV": null, "below_conduction_band_eV": null}], "formation_energy_with_fermi_level_at_valence_band_top_eV": {"+1": 1.01, "0": null}, "formation_energy_with_fermi_level_in_mid_gap_eV": 1.37, "growth_for_these_energies": {"favours_the_defect": "most", "chemical_potentials_from_elements_at_0_K_eV": {"Sr": -4.63, "Ag": -0.1}, "in_equilibrium_with": ["the phases into which the crystal would decompose, in its place", "solid SnSe₂ from the Materials Project", "solid Ag₈SnSe₆ from the Materials Project", "solid AgSnSe₂ from the Materials Project", "solid Sr₂SnSe₅ from the Materials Project"]}}, "ground_state": {"method": "r²SCAN+rVV10", "program": "our DFT code", "energy_above_hull_meV_per_atom": 54, "magnetic_order": "none"}, "notes_on_the_results": {"notes": ["Charges from +1 to −1 were calculated, in a supercell of 48 atoms whose images lie 10.8 Å apart. There, at one mean-value k-point, away from Γ, VASP relaxed ten defect structures with PBEsol, and then, with r²SCAN+rVV10, the best at each charge that the defect held. A relaxation stops, often at its first step in the second functional, once it is predicted to gain under 4 meV more in the first or 8 meV in the second, and that gain is counted. One that runs out of steps may have up to 50 meV left. The size correction (after Kumagai and Oba) uses a static permittivity of 9.5 to 12.0 by axis, from our DFT code's perturbation theory with r²SCAN. That functional gives this crystal a direct gap of only 0.19 eV, so the permittivity is a rough one, from a coarse k-mesh that avoids the points of high symmetry.", "Aligned by the mean electrostatic potential, HSE06's valence-band top lies 0.35 eV below r²SCAN+rVV10's, and its conduction-band bottom 0.22 eV above r²SCAN+rVV10's, whose gap is 0.15 eV with the supercell's settings. These values leave out spin–orbit coupling, which narrows the ground state's gap by 0.06 eV. Unless it is said below, a deep level stays put while those edges move, so its depth changes by that edge's shift.", "The level (+1/0) isn't settled: at a charge of 0, not every starting structure settled in the search for a distortion that traps its electron. It isn't known whether the defect can turn negative.", "At a charge of +1, it has 4 Se at 2.87 Å, where Ag had 4 Se at 2.63 Å.", "These energies put the crystal 54 meV per atom above its competing phases of other formulas, so it is taken as level with them, which narrows the chemical potentials' range or fixes them.", "These further numbers aren't settled. A state at a charge of 0 isn't counted, since some of the charge is in a band. If it is counted, then by r²SCAN+rVV10's own states, at +1, 0 and −1, (+1/0) lies 0.22 eV inside the conduction band. A carrier in a wide orbital is counted from its band edge there, and moves with it from r²SCAN to HSE06. The energy of so spread an electron depends on the cell. At its one k-point, the perfect crystal's lowest empty level lies 0.46 eV above the conduction-band bottom.", "These numbers aren't settled, and are only for information. With the Fermi level at the valence-band top, the formation energy came out at 1.72 eV or less at a charge of 0. A bound isn't a run's energy, but that of the next charge with a weakly bound carrier added.", "No growth is in equilibrium with so unstable a crystal. Its own atoms' chemical potentials are on average 0.05 eV higher than those that are used, and one element's may be many times that, which would shift the formation energies, but not the levels."], "on_the_method": {"known_error": "Twenty donors' levels were 0.15 eV from measured ones on average, but the seven deeper than 0.1 eV were 0.4 off and the worst 1.4; formation energies were 0.5 eV off for Schottky and Frenkel pairs, nearly all in halides, and a like calculation of neutral oxygen vacancies was 0.8 eV off."}}, "run_times": {"this_property": ["Our DFT code, r²SCAN single point, 2 runs (8 atoms): 7 s (75 k-points) and 14 s (200 k-points) on 4 vCPUs (AMD EPYC).", "Our DFT code, r²SCAN single point with band energies, 3 runs (8 atoms, 147 k-points): from 9 s (bands at 3 k-points) to 18 s (bands at 70 k-points) on 4 vCPUs (AMD EPYC), summing to 37 s.", "Our DFT code, HSE06 single point with band energies, 2 runs (8 atoms, 75 k-points): 51 s (bands at 1 k-point) and 80 s (bands at 3 k-points) on 16 vCPUs (AMD EPYC).", "Our DFT code, HSE06 single point (8 atoms, 75 k-points): 19 s on 16 vCPUs (AMD EPYC).", "Our DFT code, r²SCAN single point with band energies (8 atoms, 147 k-points, bands at 4 k-points): 10 s on 4 vCPUs (Intel Xeon 6975P-C).", "Our DFT code, r²SCAN DFPT permittivity and Born charges with their ground state (8 atoms, 75 k-points): 32 min on 4 vCPUs (Intel Xeon Platinum 8124M).", "Our DFT code, r²SCAN DFPT Γ-point phonons with their ground state (8 atoms, 75 k-points): 54 min on 4 vCPUs (Intel Xeon 6975P-C).", "pydefect, finite-size charge corrections, 10 runs: 2 s each on 4 vCPUs (AMD EPYC), summing to 20 s.", "Its runs, timed or not, include those on the perfect crystal, and any on an element, but not those behind its hull of competing phases."]}}